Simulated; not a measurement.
{"formula": "Ca2NiZn7", "space_group": "P-4m2", "property": "relaxed structure and formation energy", "method": {"name": "r²SCAN", "program": "dft", "known_error": "On alloys and other crystals with few anions or none in our tests, it missed measured formation enthalpies by 0.05 eV per atom and volumes by 1.5% on average. Its competing phases and elements may have used any of our builds. Put on one zero, their energies agreed within 0.13 meV per atom in nine of ten, but about one magnetic run in fifty ended in another state."}, "notes": ["A learned potential took the relaxation's first steps, and DFT finished it. No distortion of lower symmetry was looked for, except any that an order of spins or orbitals brings, so the crystal may be unstable against one.", "The hull is built from a list of measured and predicted phases of these elements, in the same method. Most of those were relaxed by a learned potential and then loosely by DFT, which in a few left the potential's cell as it was.", "In our tests the cohesive energies of 22 transition metals missed by 0.4 eV per atom on average, and a compound carries its elements' errors in proportion.", "The states at the Fermi level are averaged over about 0.1 eV.", "A label such as Zn1 counts that element's sites, in the structure's order.", "The formation energy is relative to fcc Ca, ferromagnetic fcc Ni and hcp Zn.", "Our list of phases has no other structure of this formula, so none was compared."], "values": {"formation_energy_eV_per_atom": -0.218, "energy_above_hull_meV_per_atom": 80, "cohesive_energy_eV_per_atom": 2.13, "band_gap_eV": 0.0, "states_at_fermi_level_per_eV_per_atom": 0.47, "unenhanced_sommerfeld_coefficient_mJ_per_K2_per_mol_of_atoms": 1.1, "density_g_per_cm3": 5.55, "volume_Å3_per_atom": 17.84, "magnetic_order": "none", "dimensions_of_bonding": 3, "is_polar": false, "nearest_neighbours_Å": {"Ni–Zn": 2.46, "Zn–Zn": 2.46, "Ca–Zn": 3.11}, "neighbours": {"Ca": "14 Zn at 3.11 to 3.44 Å and 2 Ni at 3.35 Å", "Ni": "8 Zn (4 at 2.46 and 4 at 2.86 Å) and 4 Ca at 3.35 Å [distorted cuboctahedron]", "Zn1": "4 Zn at 2.46 Å, 4 Ni at 2.86 Å and 4 Ca at 3.35 Å [distorted cuboctahedron]", "Zn2 and Zn3": "8 Zn (4 at 2.55 and 4 at 2.86 Å) and 4 Ca at 3.44 Å [distorted cuboctahedron]", "Zn4": "5 Zn (1 at 2.50 and 4 at 2.55 Å) and 4 Ca at 3.11 Å", "Zn5": "2 Ni at 2.46 Å, 3 Zn (2 at 2.46 and 1 at 2.50 Å) and 4 Ca at 3.13 Å"}, "lowest_mixture_of_other_formulas": [{"formula": "Ca2Ni3Zn14", "space_group": "R-3m", "share_of_atoms": 0.559, "formation_energy_eV_per_atom": -0.284, "structure_is_from": "our own calculations"}, {"formula": "CaZn2", "space_group": "Imma", "share_of_atoms": 0.406, "formation_energy_eV_per_atom": -0.318, "structure_is_from": "the Materials Project"}, {"formula": "CaNi2Zn3", "space_group": "P6/mmm", "share_of_atoms": 0.035, "formation_energy_eV_per_atom": -0.31, "structure_is_from": "the Materials Project"}], "energy_above_that_mixture_meV_per_atom": 80}, "structure": {"cell": {"a": 4.043, "c": 10.911}, "sites": [["Ca", "2g", 0, 0.5, 0.2449], ["Ni", "1a", 0, 0, 0], ["Zn", "1b", 0.5, 0.5, 0], ["Zn", "1c", 0.5, 0.5, 0.5], ["Zn", "1d", 0, 0, 0.5], ["Zn", "2g", 0, 0.5, 0.6426], ["Zn", "2g", 0, 0.5, 0.872]], "relaxed_in": "r²SCAN", "before_relaxation": {"source": "a calculated one from the Alexandria database", "space_group": "P-4m2", "cell": {"a": 4.049, "c": 11.304}, "sites": [["Ca", "2g", 0, 0.5, 0.2452], ["Ni", "1a", 0, 0, 0], ["Zn", "1b", 0.5, 0.5, 0], ["Zn", "1c", 0.5, 0.5, 0.5], ["Zn", "1d", 0, 0, 0.5], ["Zn", "2g", 0, 0.5, 0.6441], ["Zn", "2g", 0, 0.5, 0.8677]]}}, "notes_on_the_results": {"notes": ["No lower state came from starting with parallel or opposed spins."]}, "run_times": {"relaxation_and_ground_state": ["The learned potential PET-OMat, first guess at the structure, which DFT may not use (10 atoms): 10 s on 4 vCPUs (Intel Xeon).", "r²SCAN single point, 8 runs (10 atoms): from 11 s (196 k-points, light settings) to 28 s (196 k-points, spin-polarised, light settings) on 4 vCPUs, summing to 2.2 min.", "r²SCAN single point, 3 runs (20 atoms, spin-polarised, light settings): from 12 s (100 k-points) to 18 s (98 k-points) on 16 vCPUs (AMD EPYC), summing to 45 s.", "r²SCAN relaxation (10 atoms, 196 k-points, 7 steps): 27 s on 4 vCPUs (AMD EPYC).", "r²SCAN relaxation (10 atoms, 486 k-points, 11 steps): 55 s on 16 vCPUs (Intel Xeon).", "r²SCAN single point with band energies (10 atoms, 256 k-points, bands at 126 k-points): 14 s on 16 vCPUs (AMD EPYC).", "Together these used 42 vCPU-minutes."]}}